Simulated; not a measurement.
{"formula": "CdGeAsP", "space_group": "I2_12_12_1", "property": "point defect", "of": {"defect": "interstitial H"}, "method": {"name": "r²SCAN supercell at one k-point, searched from several starting structures in PBEsol, corrected for its size, and set against HSE06's band edges", "program": "VASP 6.6.1, with our DFT code for the band edges and the permittivity, and pydefect 0.10.1 for the correction", "known_error": "Hydrogen's levels were 0.07 eV from measured ones on average in eight semiconductors; formation energies were 0.5 eV off for Schottky and Frenkel pairs, nearly all in halides, and a like calculation of neutral oxygen vacancies was 0.8 eV off."}, "notes": ["Charges from +1 to −1 were calculated, in a supercell of 48 atoms whose images lie 10.8 Å apart. There, at one mean-value k-point, away from Γ, VASP relaxed eleven defect structures with PBEsol, and then, with r²SCAN, the best at each charge that the defect held. A relaxation stops, often at its first step in the second functional, once it is predicted to gain under 4 meV more in the first or 8 meV in the second, and that gain is counted. One that runs out of steps may have up to 50 meV left. The size correction (after Kumagai and Oba) uses a static permittivity of 14.8 to 14.9 by axis.", "H₂ is taken as no richer than at 1000 K and 1 bar, and all else is at 0 K.", "Only its likeliest places were calculated, so a lower one may have been missed. Only the nearest neighbours are listed, so longer bonds may be left out."], "structure": {"cell": {"a": 5.821, "b": 5.907, "c": 11.077}, "sites": [["Cd", "4c", 0, 0.25, 0.1162], ["Ge", "4c", 0, 0.25, 0.622], ["As", "4a", 0.2748, 0, 0.25], ["P", "4b", 0.25, 0.5369, 0]], "relaxed_in": "r²SCAN", "starting_structure": "a calculated one from the Materials Project"}, "values": {"host_band_gap_eV": 1.05, "stable_charges": [1, 0], "transition_levels": [{"charges": "+1/0", "above_valence_band_eV": 1.05, "below_conduction_band_eV": 0.0, "kind": "shallow donor"}], "formation_energy_with_fermi_level_at_valence_band_top_eV": {"+1": 0.69, "0": 1.73, "-1": 2.86}, "formation_energy_with_fermi_level_in_mid_gap_eV": 1.21, "growth_for_these_energies": {"favours_the_defect": "most", "chemical_potentials_from_elements_at_0_K_eV": {"H": -0.71}, "in_equilibrium_with": ["H₂ gas at 1000 K and 1 bar"]}}, "ground_state": {"method": "r²SCAN", "program": "our DFT code", "energy_above_hull_meV_per_atom": 6, "magnetic_order": "none"}, "notes_on_the_results": {"notes": ["Aligned by the mean electrostatic potential, HSE06's valence-band top lies 0.21 eV below r²SCAN's, and its conduction-band bottom 0.17 eV above r²SCAN's, whose gap is 0.67 eV with the supercell's settings. Unless it is said below, a deep level stays put while those edges move, so its depth changes by that edge's shift.", "The level (+1/0) is shallow: no deeper state of its electron was found by a search that began in PBEsol, and a hydrogen-like model with a calculated band mass of 0.083 free-electron masses binds it by under 0.01 eV. No negative state was found to be stable in the gap (though the crossing (+1/−1) lies only 0.04 eV inside the conduction band).", "At a charge of +1, it has 1 P at 1.39 Å.", "At a charge of −1 it or the atoms near it can rearrange, but the best such structure that was found misses being stable by 0.08 eV where it comes nearest: it has 1 Ge at 1.59 Å.", "The remaining notes are on the crystal's structure and ground state.", "At its size, the gap in r²SCAN is typically 20 to 40% too narrow, by our tests, and can be under half the real one."]}, "run_times": {"this_property": ["Our DFT code, r²SCAN single point (8 atoms, 48 k-points): 10 s on 4 vCPUs (Intel Xeon Platinum 8259CL).", "Our DFT code, HSE06 single point with band energies (8 atoms, 75 k-points, bands at 3 k-points): 67 s on 16 vCPUs (AMD EPYC).", "Our DFT code, r²SCAN single point with band energies (8 atoms, 5×5×5 k-mesh, bands at 4 k-points): 13 s on 4 vCPUs (Intel Xeon).", "Our DFT code, r²SCAN DFPT Γ-point phonons, permittivity and Born charges with their ground state (8 atoms, 200 k-points, further k-points of its own for the field's response): 2.5 min on 16 vCPUs (AMD EPYC).", "pydefect, finite-size charge corrections, 11 runs: 2 to 3 s each on 4 vCPUs, summing to 24 s.", "Its runs, timed or not, include those on the perfect crystal, and any on an element, but not those behind its hull of competing phases."]}}